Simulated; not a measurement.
{"formula": "C20H10ClFN2O", "space_group": "P-1", "property": "effective masses", "method": {"name": "r²SCAN+rVV10 without spin–orbit coupling or phonons, as the bare bands' conductivity masses, averaged over each edge's carriers at 300 K", "program": "The DFT code and BoltzTraP2 26.3.1"}, "notes": ["A carrier's mass is the harmonic mean over directions.", "The distance to the next band is the least at one k-point, among the states within 0.1 eV of the edge.", "A density-of-states mass gives the effective density of states at 300 K, and can lie under the conductivity mass where a band isn't parabolic.", "Values are capped at 50 mₑ. A heavier mass is only rough, and the interpolation's noise can make it far too light.", "Coordinates of k are in the reciprocal axes of the conventional cell."], "caution": "The crystal's structure or ground state is in some doubt; see the notes after the results.", "structure": {"cell": {"a": 8.022, "b": 8.392, "c": 11.944, "alpha": 93.71, "beta": 101.1, "gamma": 113.2}, "sites": [["C", "2i", 0.0118, 0.3554, 0.1772], ["C", "2i", 0.0481, 0.3048, 0.077], ["C", "2i", 0.1002, 0.5282, 0.2377], ["C", "2i", 0.1684, 0.2518, 0.8354], ["C", "2i", 0.1803, 0.4333, 0.0308], ["C", "2i", 0.1946, 0.1273, 0.4464], ["C", "2i", 0.2088, 0.2391, 0.5421], ["C", "2i", 0.2282, 0.4048, 0.9271], ["C", "2i", 0.2311, 0.6536, 0.1957], ["C", "2i", 0.24, -0.0143, 0.4627], ["C", "2i", 0.2662, 0.2102, 0.654], ["C", "2i", 0.277, 0.613, 0.0916], ["C", "2i", 0.2987, 0.9557, 0.5735], ["C", "2i", 0.3113, 0.0673, 0.6687], ["C", "2i", 0.3573, 0.5453, 0.8927], ["C", "2i", 0.3916, 0.2056, 0.1958], ["C", "2i", 0.3884, 0.4966, 0.7863], ["C", "2i", 0.4215, 0.1564, 0.0921], ["C", "2i", 0.4474, 0.7153, 0.9563], ["C", "2i", 0.4847, 0.3795, 0.2595], ["H", "2i", 0.0222, 0.8301, 0.9658], ["H", "2i", 0.0601, 0.5573, 0.3154], ["H", "2i", 0.1405, 0.147, 0.3606], ["H", "2i", 0.2255, 0.8969, 0.3877], ["H", "2i", 0.3019, 0.7883, 0.2389], ["H", "2i", 0.2889, 0.1073, 0.2307], ["H", "2i", 0.3332, 0.8445, 0.5863], ["H", "2i", 0.3563, 0.0466, 0.7559], ["H", "2i", 0.35, 0.0222, 0.0482], ["H", "2i", 0.453, 0.409, 0.3405], ["O", "2i", 0.0535, 0.1018, 0.8268], ["N", "2i", 0.2726, 0.3178, 0.752], ["N", "2i", 0.406, 0.7466, 0.0566], ["Cl", "2i", 0.1456, 0.4119, 0.5205], ["F", "2i", 0.1162, 0.7627, 0.7781]], "relaxed_in": "r²SCAN+rVV10", "starting_structure": "a measured one from the Crystallography Open Database"}, "values": {"electron_mass_mₑ": 8.2, "electron_masses_by_direction_mₑ": {"at 2° from a": 3.0, "at 10° from the normal to the ac plane": 29, "normal to the ab plane": "over 50"}, "electron_density_of_states_mass_mₑ": 7.4, "effective_density_of_conduction_states_at_300_K_per_cm3": 5.1e+20, "conduction_bottom_at": "zone-boundary point k = (0.5, 0, 0)", "distance_to_the_next_conduction_band_eV": 0.14, "hole_mass_mₑ": 9.0, "hole_masses_by_direction_mₑ": {"at 11° from a": 4.1, "at 11° from the normal to the ac plane": 13, "at 8° from the normal to the ab plane": "over 50"}, "hole_density_of_states_mass_mₑ": 6.1, "effective_density_of_valence_states_at_300_K_per_cm3": 3.8e+20, "valence_top_at": "zone-boundary point k = (0.5, 0, −0.5)", "distance_to_the_next_valence_band_eV": 0.16}, "ground_state": {"method": "r²SCAN+rVV10", "program": "dft", "energy_above_hull_meV_per_atom": 304, "magnetic_order": "none"}, "notes_on_the_results": {"notes": ["The conduction band comes within 0.02 eV of its bottom at the zone-boundary point k = (0.5, 0, −0.5) too.", "Electrons, whose edge lies at the zone-boundary point k = (0.5, 0, 0): 3.02 mₑ at 2° from a, 29.2 at 10° from the normal to the ac plane and 530 normal to the ab plane, with a harmonic mean of 8.17. Their band comes within 0.02 eV of that edge at the zone-boundary point k = (0.5, 0, −0.5), where the gap counts as direct. Their density-of-states mass, with all bands and valleys, is 7.41 mₑ. At the edge's own wavevector, the next band lies 0.33 eV higher. Among the states within 0.1 eV of the edge, that vertical distance falls to about 0.14 eV.", "Holes, whose edge lies at the zone-boundary point k = (0.5, 0, −0.5): 4.12 mₑ at 11° from a, 13.3 at 11° from the normal to the ac plane and 65 at 8° from the normal to the ab plane, with a harmonic mean of 9.00. Their density-of-states mass, with all bands and valleys, is 6.13 mₑ. At the edge's own wavevector, the next band lies 0.34 eV lower. Among the states within 0.1 eV of the edge, that vertical distance falls to about 0.16 eV.", "The remaining notes are on the crystal's structure and ground state.", "Its volume ends 6% smaller than in the measured structure from which it began. The calculation leaves out thermal and zero-point expansion.", "In our tests on crystals of molecules, so narrow a gap in r²SCAN+rVV10 was typically 25 to 40% narrower than HSE06's, which may itself be too narrow."], "on_the_method": {"known_error": "We have no test on crystals of molecules or on bands as narrow as its electrons' and holes', whose masses depend strongly on the functional, and whose real carriers often hop as small polarons."}}, "run_times": {"this_property": ["r²SCAN+rVV10 single point with band energies, 4 runs (70 atoms, 18 k-points): from 29 s (bands at 38 k-points) to 2.1 min (bands at 320 k-points) on 16 vCPUs (Intel Xeon), summing to 6.0 min.", "BoltzTraP2, band interpolation and Boltzmann transport (70 atoms, 4 bands, 265 irreducible k-points): 3 s on 4 vCPUs (AMD EPYC).", "Together these used 95 vCPU-minutes."]}}